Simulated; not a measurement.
{"formula": "PSF3", "space_group": "P2_1/c", "property": "electric field gradients and quadrupole couplings", "method": {"name": "r²SCAN+rVV10", "program": "dft", "known_error": "In our tests on 74 crystals, 83 quadrupole couplings of various elements lay typically 10% from the measured ones, and within 25% four times in five, though small ones can be far off."}, "notes": ["The gradients are for atoms at rest. Vzz is the tensor's principal value of largest size. A coupling is the size of eQVzz/h, for the isotope's tabulated quadrupole moment Q (Stone, IAEA, INDC(NDS)-0833, 2021). A site's number counts its element's sites in the structure's order.", "The remaining notes are on the crystal's structure and ground state.", "In a crystal of molecules, the gap in r²SCAN+rVV10 was typically 35 to 45% narrower than by G₀W₀ in our tests."], "caution": "The crystal's structure or ground state is in some doubt; see the notes after the results.", "structure": {"cell": {"a": 8.243, "b": 5.771, "c": 9.129, "beta": 123.51}, "sites": [["P", "4e", 0.2167, 0.2111, -0.0041], ["S", "4e", 0.32, 0.5825, 0.5864], ["F", "4e", 0.0182, 0.2235, 0.8191], ["F", "4e", 0.1759, 0.1279, 0.607], ["F", "4e", 0.3338, 0.1227, 0.4566]], "relaxed_in": "r²SCAN+rVV10", "starting_structure": "a calculated one from the Alexandria database"}, "values": {"sites": {"P": {"Vzz_1e21_V_per_m2": -7.99, "asymmetry": 0.02}, "S": {"Vzz_1e21_V_per_m2": 18.1, "asymmetry": 0.03, "Vzz_axis": "towards a neighbouring P", "isotope": "33S", "quadrupole_coupling_size_MHz": 30.4, "highest_NQR_line_MHz": 15.2}, "F1": {"Vzz_1e21_V_per_m2": 17.6, "asymmetry": 0.06}, "F2": {"Vzz_1e21_V_per_m2": 17.6, "asymmetry": 0.07}, "F3": {"Vzz_1e21_V_per_m2": 17.5, "asymmetry": 0.08}}}, "ground_state": {"method": "r²SCAN+rVV10", "program": "dft", "energy_above_hull_meV_per_atom": 6, "magnetic_order": "none"}, "notes_on_the_results": {"notes": ["Among the atoms of S, Vzz lies along 2 different directions.", "By Löwdin's projections, S's p orbital along the axis of Vzz holds 1.18 electrons, and the two across it 1.69 each on average. These counts move charge from anions to cations, so they compare only between sites with like neighbours, and to about 0.03 electron. In our tests such counts followed large changes of a gradient, but not always those of about 10%.", "The remaining notes are on the crystal's structure and ground state.", "The crystal's relaxation moved far from the starting structure.", "The crystal lies 6 meV per atom above another structure of this formula, one built by analogy with a form of PHSF₂, in space group P2_1/c too but with its atoms arranged differently."]}, "run_times": {"this_property": ["r²SCAN+rVV10 single point with electric field gradients (20 atoms, 120 k-points): 15 s on 16 vCPUs (Intel Xeon).", "r²SCAN+rVV10 single point (20 atoms, 120 k-points): 24 s on 16 vCPUs (Intel Xeon).", "Together these used 10 vCPU-minutes."]}}